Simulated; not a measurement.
{"fragment": "(CH3)2NNH2", "formula": "C2H8N2", "face": "Ir(111)", "about": "Part of a network of reactions for the thermal atomic layer deposition of Ir on itself. The slab was cut from the crystal at rev-vdW-DF2's lattice (a = 3.859 Å), and is 11.1 Å thick, with its lowest 67% of atoms held. In rev-vdW-DF2's tests of this slab with Cl, CO and an adatom, a finer k-mesh than the energies' moved an energy of adsorption by up to 0.02 eV (1.0%), a wider cell (where the site was the same) by 0.05 eV (2.3%), and more held layers by 0.06 eV (2.9%), where the percentages are of those energies' mean size.", "method": "Plane-wave PAW DFT. rev-vdW-DF2 made the structures and vibrations, from starts that learned potentials proposed, and r²SCAN+rVV10, optB88-vdW and RPBE are single points on those structures. optB88-vdW is close kin to rev-vdW-DF2, so their agreement shows little, and RPBE has no dispersion, so it binds large fragments too weakly. A star marks what is adsorbed. Each fragment is alone in its cell on a clean face, where a film that grows is crowded and rough. Energies are electronic, with no zero-point energy unless they say so. The slab is Ir96, with its lowest 64 atoms held, in a cell of 1.03 nm² by 27.5 Å, with a dipole correction. Its k-mesh is 2×2 shifted for structures and 3×3 shifted for energies, which are extrapolated from a Gaussian smearing of 0.2 eV. Each energy had a search for lower electronic states. rev-vdW-DF2's also tested for a magnet, and the other methods have spin only where it found one. Free molecules and solids were relaxed in rev-vdW-DF2 too, in cells and meshes of their own, and each method has one cutoff for them and the slab. Atoms count as bonded within 1.22 times the sum of their covalent radii plus 0.1 Å, and hollows of different stacking aren't told apart. Wavenumbers are with the slab held still, so by the reduced mass the stretch of a bond to one of its atoms is too low, by up to about half where that atom is much the lighter.", "search": "The learned potential PET-MAD relaxed 112 starts, which were made by docking it at random sites. It then tried 64 changes to the lowest. Another learned potential relaxed 144 more starts. DFT relaxed 4 of the proposed structures.", "known_errors": ["Against 9 binding energies of H, O and small molecules on Ru, Rh and Ir, derived from measurements, the mean absolute error was 0.33 eV (29% of the mean size) in rev-vdW-DF2, 0.49 (43%) in r²SCAN+rVV10, 0.33 (29%) in optB88-vdW and 0.29 (25%) in RPBE. In rev-vdW-DF2, all of them were too strong. RPBE's error is mostly that of NH₃ and two alkanes, which it binds too weakly or not at all. In rev-vdW-DF2, 7 differences between them of over 0.2 eV (0.61 on average) were 25% off, and 100% had the right sign. So rev-vdW-DF2 missed our pass mark (0.2 eV and 25%, with differences under 50% off and 85% right in sign). Trends between faces are barely tested. No measured case had a halogen, a precursor or a large ligand, or was on Mo or a compound.", "A random 75 early fragments were searched again, about three times as hard and from another seed. In rev-vdW-DF2 that found a state over 0.1 eV lower (3% of a mean formation energy) in 6 of them, by at most 0.8 eV. The larger ones among them had had about 50 to 65 starts on PET-MAD, where later ones have 112."], "adsorption_energy_eV": {"reaction": "(CH3)2NNH2(g) → (CH3)2NNH2*", "rev-vdW-DF2": -1.85, "r²SCAN+rVV10": -2.19, "optB88-vdW": -1.83, "RPBE": -0.47, "range": "1.72 eV, 109% of their mean size (0.36 eV without RPBE)", "signs": "agree"}, "formation_energy_eV": {"reaction": "2 CH4(g) + 2 NH3(g) → (CH3)2NNH2* + 3 H2(g)", "rev-vdW-DF2": 1.55, "r²SCAN+rVV10": 1.56, "optB88-vdW": 1.55, "RPBE": 3.44, "range": "1.89 eV, 93% of their mean size (0.01 eV without RPBE)", "signs": "agree"}, "desorption": {"about": "Whole, by detailed balance with an ideal gas, assuming that every collision sticks with no barrier, on 15 sites a nm². It may react sooner. The adsorbate's atoms vibrate harmonically on a rigid slab, with imaginary modes and those under 50 cm⁻¹ raised to that, which understates the entropy of what is loosely bound.", "°C": [200, 300, 400], "rev-vdW-DF2_zero_point_change_on_adsorbing_eV": 0.08, "free_energy_of_adsorption_at_10_Pa_eV": {"rev-vdW-DF2": [-0.41, -0.13, 0.15], "r²SCAN+rVV10": [-0.76, -0.48, -0.2], "optB88-vdW": [-0.4, -0.11, 0.16]}, "log10_rate_constant_per_s": {"rev-vdW-DF2": [-0.4, 2.8, 5.0], "r²SCAN+rVV10": [-4.1, -0.2, 2.4], "optB88-vdW": [-0.2, 3.0, 5.2], "range": [3.9, 3.2, 2.8]}, "unbound_at_this_structure_or_too_weakly_bound_for_a_rate_in": ["RPBE"]}, "in_rev-vdW-DF2": {"bonded": "N to 1 Ir (×2)", "bonds_to_the_slab_Å": {"N5–Ir(s)": [2.25], "N10–Ir(s)": [2.13]}, "own_bonds_Å": {"C1–N5": 1.48, "N5–C6": 1.48, "N5–N10": 1.51}, "bader_charge_e": 0.3, "bader_charges_e": {"C1": 0.27, "N5": -0.62, "C6": 0.27, "N10": -0.67}, "work_function_eV": {"clean": 5.75, "with_it": 3.87}, "d_band_centre_of_the_bonded_atoms_when_clean_eV": -2.13, "largest_move_of_a_slab_atom_Å": 0.1, "wavenumbers_cm-1": "66 109 117 220 232 292 310 385 412 438 553 591 695 882 969 1067 1076 1079 1160 1183 1271 1372 1396 1402 1414 1422 1433 1529 2890 2892 2965 2967 3035 3039 3282 3373", "poses_and_their_eV_above_it_on_the_structures_mesh": [["N to 1 Ir (×2)", 0.0], ["N to 1 Ir", 0.17], ["N to 1 Ir", 0.28]], "structure_Å": "C1 0.00 0.00 3.01; H2 0.59 0.77 2.49; H3 0.58 -0.93 3.01; H4 -0.24 0.31 4.04; N5 -1.25 -0.25 2.25; C6 -2.10 -1.20 3.01; H7 -2.24 -0.84 4.04; H8 -1.60 -2.17 3.00; H9 -3.07 -1.31 2.49; N10 -1.99 1.06 2.12; H11 -2.90 0.97 2.59; H12 -1.44 1.80 2.58; Ir(s) -0.93 -0.82 0.09; Ir(s) -2.29 1.54 0.07"}, "run_times": ["a search for a fragment's poses with the learned potential PET-MAD (108 atoms): 702 s on 16 vCPUs (AMD EPYC).", "relaxations with a learned potential, and not DFT (108 atoms): 24 s on one shared H100.", "rev-vdW-DF2 relaxation of a slab, 5 runs (96 to 108 atoms): 58 to 308 s each on 16 vCPUs (AMD EPYC).", "rev-vdW-DF2 single point on a slab, with a search for lower electronic states, 3 runs (96 to 108 atoms): 30 to 724 s each on 16 vCPUs (AMD EPYC).", "r²SCAN+rVV10 single point on a slab, with a search for lower electronic states, 2 runs (96 to 108 atoms): 206 to 313 s each on 16 vCPUs (AMD EPYC).", "optB88-vdW single point on a slab, with a search for lower electronic states, 2 runs (96 to 108 atoms): 52 to 126 s each on 16 vCPUs (AMD EPYC).", "RPBE single point on a slab, with a search for lower electronic states, 2 runs (96 to 108 atoms): 39 to 85 s each on 16 vCPUs (AMD EPYC).", "rev-vdW-DF2 force constants of an adsorbate by finite differences in the DFT code, 2 runs (108 atoms): 837 to 1,118 s each on 16 vCPUs (AMD EPYC)."]}